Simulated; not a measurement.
{"formula": "LaMgAg2", "space_group": "Amm2", "property": "relaxed structure and formation energy", "method": {"name": "r²SCAN", "program": "dft", "known_error": "On alloys and other crystals with few anions or none in our tests, it missed measured formation enthalpies by 0.05 eV per atom and volumes by 1.5% on average. Its competing phases and elements may have used any of our builds. Put on one zero, their energies agreed within 0.13 meV per atom in nine of ten, but about one magnetic run in fifty ended in another state."}, "notes": ["A learned potential took the relaxation's first steps, and DFT finished it. No distortion of lower symmetry was looked for, except any that an order of spins or orbitals brings, so the crystal may be unstable against one.", "The hull is built from a list of measured and predicted phases of these elements, in the same method. Most of those were relaxed by a learned potential and then loosely by DFT, which in a few left the potential's cell as it was.", "In our tests the cohesive energies of 22 transition metals missed by 0.4 eV per atom on average, and a compound carries its elements' errors in proportion.", "The states at the Fermi level are averaged over about 0.1 eV.", "A label such as Ag1 counts that element's sites, in the structure's order.", "The formation energy is relative to double hcp La, hcp Mg and fcc Ag."], "structure": {"cell": {"a": 4.587, "b": 3.917, "c": 11.054}, "sites": [["Mg", "2a", 0, 0, 0], ["La", "2b", 0.5, 0, 0.2868], ["Ag", "2a", 0, 0, 0.7054], ["Ag", "2b", 0.5, 0, 0.5589]], "relaxed_in": "r²SCAN", "before_relaxation": {"source": "a guess, made by putting other elements into a known structure and scaling its cell", "space_group": "Amm2", "cell": {"a": 4.515, "b": 4.02, "c": 10.907}, "sites": [["Mg", "2a", 0, 0, 0], ["La", "2b", 0.5, 0, 0.28], ["Ag", "2a", 0, 0, 0.7058], ["Ag", "2b", 0.5, 0, 0.5747]]}}, "values": {"formation_energy_eV_per_atom": -0.154, "energy_above_hull_meV_per_atom": 124, "cohesive_energy_eV_per_atom": 3.0, "band_gap_eV": 0.0, "states_at_fermi_level_per_eV_per_atom": 0.84, "unenhanced_sommerfeld_coefficient_mJ_per_K2_per_mol_of_atoms": 1.98, "density_g_per_cm3": 6.34, "volume_Å3_per_atom": 24.82, "magnetic_order": "none", "dimensions_of_bonding": 3, "is_polar": true, "nearest_neighbours_Å": {"Ag–Ag": 2.81, "Mg–Ag": 3.0, "La–Ag": 3.01}, "neighbours": {"Mg": "7 Ag (2 at 3.00, 4 at 3.09 and 1 at 3.26 Å) and 6 La (4 at 3.83 and 2 at 3.91 Å)", "La": "7 Ag (1 at 3.01, 4 at 3.15 and 2 at 3.19 Å), 6 Mg (4 at 3.83 and 2 at 3.91 Å) and 2 La at 3.92 Å", "Ag1": "2 Ag at 2.81 Å, 3 Mg (2 at 3.00 and 1 at 3.26 Å) and 4 La at 3.15 Å", "Ag2": "2 Ag at 2.81 Å, 3 La (1 at 3.01 and 2 at 3.19 Å) and 4 Mg at 3.09 Å"}, "shortest_distances_of_other_pairs_Å": {"Mg–Mg": 3.92}, "lowest_mixture_of_other_formulas": [{"formula": "La4Mg3Ag10", "space_group": "Cmce", "share_of_atoms": 0.472, "formation_energy_eV_per_atom": -0.288, "structure_is_from": "the Materials Project"}, {"formula": "LaMgAg", "space_group": "P-62m", "share_of_atoms": 0.333, "formation_energy_eV_per_atom": -0.268, "structure_is_from": "the Materials Project"}, {"formula": "LaMg2Ag4", "space_group": "I4/mmm", "share_of_atoms": 0.194, "formation_energy_eV_per_atom": -0.273, "structure_is_from": "OQMD"}], "energy_above_that_mixture_meV_per_atom": 124}, "notes_on_the_results": {"notes": ["Another structure of this formula, one built by analogy with a form of LaMgCu₂, in space group P6_3/mmc, lies 124 meV per atom below the crystal. That structure has a formation energy of −0.278 eV per atom and 24.1 Å³ per atom, and is listed with 8 atoms in its primitive cell. On its own mesh of k-points, that structure's gap is zero in r²SCAN.", "No lower state came from starting with parallel or opposed spins."]}, "run_times": {"relaxation_and_ground_state": ["The learned potential PET-MAD, first guess at the structure, which DFT may not use (4 atoms): 12 s on 4 vCPUs (AMD EPYC).", "r²SCAN single point, 8 runs: from 11 s (4 atoms, 384 k-points, light settings) to 37 s (8 atoms, 160 k-points, spin-polarised, light settings) on 4 vCPUs (Intel Xeon), summing to 3.0 min.", "r²SCAN single point, 2 runs (8 atoms, 192 k-points, spin-polarised, light settings): 11 to 17 s each on 16 vCPUs.", "r²SCAN relaxation (4 atoms, 420 k-points, 5 steps): 33 s on 4 vCPUs (Intel Xeon).", "r²SCAN relaxation (4 atoms, 2,160 k-points, 7 steps): 49 s on 16 vCPUs (Intel Xeon).", "r²SCAN single point with band energies (4 atoms, 480 k-points, bands at 358 k-points): 37 s on 4 vCPUs (Intel Xeon).", "Together these used 38 vCPU-minutes."]}}